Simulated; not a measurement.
{"formula": "V3Ge", "space_group": "Pm-3n", "property": "a first look at the mean thermal expansion and, from orthorhombic up, each axis's", "method": {"name": "quasi-harmonic phonons in a learned potential, starting from the crystal as relaxed in r²SCAN", "program": "the learned potential PET-OMat", "settings": {"potential": "PET-OMat"}, "run_in": "PET-OMat", "by_quantity": ["bulk modulus: PET-OMat, Reuss's bound at 300 K, on a structure that the potential relaxed and DFT didn't", "Grüneisen parameter, linear thermal expansion: PET-OMat, quasi-harmonic to first order, on a structure that the potential relaxed and DFT didn't, at 300 K", "heat capacity: PET-OMat, quasi-harmonic to first order, at constant pressure, on a structure that the potential relaxed and DFT didn't, at 300 K", "mean linear thermal expansion: PET-OMat, quasi-harmonic to first order, on a structure that the potential relaxed and DFT didn't"], "in_general": "The potential, not DFT, relaxes the crystal, whose phonons are calculated with it pulled and pushed. Grüneisen's relation gives the expansion, at the volume of 0 K. A potential's phonons can change erratically with strain. Which axis expands most is often wrong. The potential gives the forces and stresses. Our own scripts relax the crystal and take its compliance and force constants by finite differences, phonopy interpolates those, and the scripts sum over the modes.", "caveats": ["This first-order formula was chosen here over the full quasi-harmonic one because it matched measured expansions better, and this crystal may have been among those compared."]}, "notes": ["Thermal expansion, quasi-harmonic to first order, in the learned potential PET-OMat, which learned PBE. The potential itself relaxed the crystal, to 13.51 Å³ per atom, and every value here is for that structure, which DFT didn't relax. The phonons are on a dense mesh, with the crystal pulled and pushed a little. It leaves out electrons, spins, defects, melting and other changes of phase, and any anharmonicity beyond the modes' shift with strain. PET-OMat takes no spins as input, and learned mostly from parallel ones."], "values": {"mean_linear_thermal_expansion_at_300_K_by_a_learned_potential_in_10⁻⁶/K": 12.0, "mean_linear_thermal_expansion_from_300_to_1000_K_by_a_learned_potential_in_10⁻⁶/K": 12.6, "mean_Grüneisen_parameter_at_300_K_by_a_learned_potential": 2.04, "thermal_pressure_coefficient_at_300_K_by_a_learned_potential_in_MPa/K": 5.79, "Reuss_bulk_modulus_at_300_K_by_a_learned_potential_in_GPa": "157.1 (and 163.1 at 0 K without vibrations)", "heat_capacity_at_constant_pressure_at_300_K_by_a_learned_potential_in_J/(K·mol_of_atoms)": 23.8, "thermal_expansion_along_a_at_300_K_by_a_learned_potential_in_10⁻⁶/K": 12.0, "thermal_expansion_along_b_at_300_K_by_a_learned_potential_in_10⁻⁶/K": 12.0, "thermal_expansion_along_c_at_300_K_by_a_learned_potential_in_10⁻⁶/K": 12.0}, "structure": {"cell": {"a": 4.735}, "sites": [["V", "6c", 0.25, 0, 0.5], ["Ge", "2a", 0, 0, 0]], "relaxed_in": "r²SCAN", "starting_structure": "a measured one from the Crystallography Open Database"}, "notes_on_the_results": {"notes": ["At 300 K the mean linear coefficient is 12.0 × 10⁻⁶/K. The mean coefficient is 7.3 at 100 K, 11.0 at 200 K, 12.4 at 400 K, 12.6 at 500 K, 12.7 at 700 K, 12.8 at 1000 K and 12.9 at 1300 K, and averages 12.6 from 300 to 1000 K. The modes and the stiffness are kept as at 0 K, so a real crystal's coefficient usually rises further when hot.", "At 300 K the coefficient is the mean Grüneisen parameter, 2.04, times the heat capacity, 2.84 J/(K cm³), over three times the bulk modulus, 160.6 GPa by Reuss's bound, all at the volume that zero-point motion gives at 0 K. The first two multiply to the thermal pressure coefficient, by which the pressure rises at fixed volume: 5.79 MPa/K.", "The lowest third of the modes, at 126 cm⁻¹ on average and with 67% of their kinetic energy on V, have a Grüneisen parameter of 1.98, and add 4.1 × 10⁻⁶/K to the mean coefficient. For the middle third (192 cm⁻¹, 93% on V) those are 2.00 and 3.9, and for the highest (238 cm⁻¹, 64% on V) 2.13 and 4.0.", "Zero-point motion changes the static crystal's volume by +0.52%, and warming to 300 K by a further +0.73%. That takes the bulk modulus from the static crystal's 163.1 GPa to 157.1. The heat capacity at 300 K is 23.3 J/(K·mol of atoms) at constant volume, and 23.8 at constant pressure."]}, "run_times": {"this_calculation": ["The learned potential PET-OMat, relaxation (8 atoms): 9 s on 4 vCPUs (AMD EPYC).", "The learned potential PET-OMat, relaxation, and quasi-harmonic phonons in supercells (8-atom unit cell): 53 s on 4 vCPUs (AMD EPYC).", "Together these used 4.1 vCPU-minutes."]}}